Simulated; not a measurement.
{"material": "amorphous Ge₂₆Se₃₈Te₃₆", "nominal_atomic_percent": {"Ge": 26.0, "Se": 38.0, "Te": 36.0}, "how_its_cells_were_made": "A learned potential (a NEP) cooled 6 melts of about 100 atoms (starting temperature 1200 K) at 0.7 K/ps, under 0.3 GPa, and another, PET-MAD, annealed them. VASP, in r²SCAN+rVV10 without spin, then relaxed each glass's atoms and volume at 0 K. The melts were cooled under a load, which was chosen to bring six trial glasses near their measured densities. So fast a quench leaves more disorder than a real glass has, and the composition may really crystallise or unmix.", "cell": "Number 6 of 6. One cell's values scatter about the glass's.", "atoms_in_the_cell": {"Ge": 26, "Se": 38, "Te": 36}, "structure": {"method": "A learned potential's quench, last relaxed in r²SCAN+rVV10 by our DFT code.", "cubic_cell_side_angstrom": 14.911, "positions_angstrom": {"Ge": [[1.29, 11.78, 3.64], [5.95, 14.25, 11.68], [8.3, 11.23, 1.18], [8.24, 5.16, 14.38], [8.01, 3.17, 9.07], [11.79, 4.23, 13.61], [2.5, 6.71, 0.46], [7.43, 3.96, 5.48], [11.08, 2.24, 3.72], [13.89, 7.85, 10.07], [14.8, 0.32, 11.79], [3.41, 0.55, 13.82], [11.38, 8.81, 7.7], [3.99, 8.81, 13.06], [4.8, 2.51, 10.54], [5.79, 8.72, 1.03], [0.41, 3.43, 13.91], [8.13, 13.84, 13.7], [8.14, 6.84, 7.6], [10.67, 14.28, 1.45], [3.33, 14.79, 3.01], [6.42, 5.05, 2.03], [10.82, 12.34, 7.82], [13.02, 2.46, 10.4], [2.04, 8.14, 9.89], [7.32, 8.58, 13.9]], "Se": [[3.95, 13.41, 12.76], [0.3, 9.4, 8.85], [12.37, 8.42, 11.84], [9.58, 3.34, 13.72], [3.52, 2.56, 12.55], [13.06, 2.66, 14.86], [3.86, 9.9, 0.29], [13.04, 9.88, 6.4], [6.64, 6.18, 5.86], [12.67, 13.54, 8.63], [6.7, 2.46, 7.18], [0.49, 2.15, 10.39], [2.8, 12.7, 2.04], [12.45, 4.58, 11.36], [3.85, 6.48, 13.28], [9.65, 8.09, 6.24], [7.03, 9.9, 2.7], [6.83, 12.94, 0.54], [10.16, 12.11, 2.35], [10.46, 14.03, 14.0], [0.55, 13.07, 11.03], [2.5, 9.82, 11.53], [6.24, 3.22, 3.54], [12.45, 0.64, 11.81], [9.25, 9.86, 14.41], [6.69, 3.9, 10.93], [10.52, 10.43, 9.29], [0.68, 6.36, 10.76], [6.03, 9.72, 12.28], [7.77, 12.7, 11.65], [6.97, 0.94, 13.14], [8.22, 6.76, 12.67], [8.39, 6.38, 1.57], [9.4, 5.06, 8.62], [0.52, 8.63, 14.55], [12.3, 6.84, 8.62], [6.16, 4.11, 14.8], [9.62, 1.46, 1.98]], "Te": [[13.32, 3.68, 2.89], [7.02, 8.12, 9.57], [7.38, 14.65, 4.04], [2.65, 2.15, 7.24], [3.44, 4.06, 9.05], [1.66, 4.27, 1.25], [7.09, 10.73, 8.64], [1.15, 0.9, 4.1], [13.1, 14.55, 2.41], [11.23, 11.4, 5.4], [7.92, 12.34, 5.43], [0.82, 0.63, 14.32], [4.56, 11.52, 7.99], [10.04, 4.12, 5.24], [14.56, 8.41, 2.05], [4.74, 10.98, 5.27], [13.58, 10.04, 13.37], [4.58, 6.87, 2.5], [3.79, 7.56, 8.06], [12.08, 6.52, 14.75], [14.36, 3.31, 6.97], [11.89, 2.32, 8.08], [13.96, 11.05, 2.46], [13.21, 12.0, 10.66], [8.73, 13.91, 7.7], [0.92, 13.5, 5.57], [2.34, 9.69, 4.78], [1.74, 6.37, 6.51], [11.99, 0.12, 4.9], [5.17, 0.22, 9.38], [11.19, 5.43, 2.19], [4.65, 1.08, 1.14], [4.91, 0.22, 5.08], [13.34, 5.23, 5.31], [3.01, 4.23, 5.4], [9.51, 1.26, 9.92]]}}, "density": {"method": "The volume that VASP's r²SCAN+rVV10 gave after the learned potential's quench.", "known_error": "It was about 4% under the measured density in 32 chalcogenide glasses and films.", "g_per_cm3": 4.75}, "thermal_conductivity": {"method": "Calculated by the harmonic theory of Allen and Feldman, in r²SCAN+rVV10 without spin, by our plane-wave PAW DFT code. That relaxed the cell's atoms again at its volume, to 0.003 eV/Å, and found its force constants by perturbation theory, at 300 eV and Γ. They were interpolated to 4×4×4 wavevectors, with the long-ranged forces of the Born charges. A mode's diffusivity sums its couplings to the others by the heat flux, and we gave that sum's delta function a Gaussian's standard deviation of 0.33 meV, which is four spacings of the lower half of the modes. The modes have Bose–Einstein statistics, and the structure is frozen at every temperature. Anharmonicity, the long free paths of sound waves, any electrons' heat and a film's interfaces are left out.", "known_error": "It usually reads low, and it failed its check on changes. For about 35 chalcogenide glasses and films at room temperature, it gave a median of about 0.75 of the measured value, and 0.6 to 1.15 for eight in ten. Most bulk selenides read about 0.7, as did Ge₂Sb₂Te₅, the best-measured film, while one laboratory's films and two Te-rich glasses mostly read high. It followed the changes among bulk Ge–Ga–Se glasses, but among like tellurides it did worse than assuming none. Other temperatures are unchecked, and many such glasses soften or crystallise below 600 K.", "at_300_k_w_per_m_k": 0.129, "along_x_y_and_z_at_300_k_w_per_m_k": [0.137, 0.121, 0.129], "by_temperature_w_per_m_k": {"100 K": 0.119, "150 K": 0.125, "200 K": 0.127, "250 K": 0.128, "300 K": 0.129, "400 K": 0.13, "500 K": 0.13, "600 K": 0.13}}, "dielectric_response": {"method": "Perturbation theory in r²SCAN+rVV10 by our DFT code, on one shifted k-point, with the ions' part from the harmonic modes at Γ. One soft mode can dominate that part in a cell.", "known_error": "These weren't checked against measurements, and defect levels in a quenched cell's gap can inflate them. In 99 chalcogenide cells the electronic constant was a median 6% above that of a method in VASP, and the static one 9%. In this cell, the program warned that the k-points may be too few for this response.", "electronic_dielectric_constant": 9.41, "static_dielectric_constant": 14.4, "mean_born_charges_e": {"Ge": 2.35, "Se": -1.4, "Te": -0.22}}, "run_times": ["r²SCAN+rVV10 relaxation, perturbation theory with a field and Allen–Feldman sums in our DFT code (100 atoms): 2,952 s on 16 vCPUs (AMD EPYC)."]}